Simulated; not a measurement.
{"formula": "RhBO3", "space_group": "R-3c", "property": "Bader charges", "method": {"name": "r²SCAN, with Bader's analysis of the density", "program": "our DFT code", "known_error": "In our tests on over 100 crystals, our DFT code's and VASP's mean charges of an element differed by 0.01 e in the median, and by about 0.3 e at most, in perchlorates, where our DFT code's match a calculation with all the electrons."}, "notes": ["A Bader charge is not an oxidation state: in a salt it's usually smaller, and in an alloy it also counts how the atoms share the space.", "Our own script averages the atoms' charges, and gives any maximum of the density on a bond between two like atoms of a non-metal or metalloid to those atoms.", "The remaining notes are on the crystal's structure and ground state.", "In our tests on compounds of Rh, Ir, Pd, Pt or Au with oxygen or a halogen, the gap in r²SCAN was typically 30 to 50% narrower than HSE06's, which may itself be too wide."], "values": {"mean_charges_e": {"Rh": 1.5, "B": 2.42, "O": -1.3}, "mean_basin_volumes_Å3": {"Rh": 11.5, "B": 1.5, "O": 10.7}}, "structure": {"cell": {"a": 4.651, "c": 14.433}, "sites": [["Rh", "6b", 0, 0, 0], ["B", "6a", 0, 0, 0.25], ["O", "18e", 0.295, 0, 0.25]], "relaxed_in": "r²SCAN", "starting_structure": "a calculated one from the Materials Cloud three-dimensional crystals database, as copied in the data set Massive Atomic Diversity"}, "ground_state": {"method": "r²SCAN", "program": "our DFT code", "energy_above_hull_meV_per_atom": 0, "magnetic_order": "none"}, "run_times": {"this_property": ["Our DFT code, r²SCAN single point with Bader charges (10 atoms, 448 k-points): 13 s on 4 vCPUs (AMD EPYC)."]}}